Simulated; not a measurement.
{"formula": "KTl2OsBr8", "space_group": "P2/m", "property": "electric field gradients and quadrupole couplings", "method": {"name": "r²SCAN+rVV10", "program": "dft", "known_error": "These runs use the DFT code's usual PAW data, as the ground state did."}, "notes": ["The gradients are for atoms at rest. Vzz is the tensor's principal value of largest size. A coupling is the size of eQVzz/h, for the isotope's tabulated quadrupole moment Q (Stone, IAEA, INDC(NDS)-0833, 2021). A site's number counts its element's sites in the structure's order.", "Spin–orbit coupling is left out, which can move the gradients at and beside Tl and Os. In our tests it moved some heavy elements' by next to nothing, and Bi's in Bi₂Se₃ by over half.", "We haven't compared a gradient at Tl and Os with measurement, so the known error doesn't cover it.", "The gradients are those of the magnetic state, whose order, uneven filling of the orbitals or slight distortion can give a site a gradient or an asymmetry that the structure's symmetry forbids. Where it makes a site's atoms differ, the largest is given. An NQR line leaves out the hyperfine field of that order, which would split it.", "The gradient at Os depends on how its open d shell is filled, which spin–orbit coupling, left out here, can change. In our tests on four salts of Fe with nearly degenerate d orbitals, the splittings were mostly 1.6 to 3 times too large.", "The remaining notes are on the crystal's structure and ground state.", "Without a U, the gap in r²SCAN+rVV10 of a compound with moments on an open d shell can be several times too narrow.", "The magnetic orders were compared without spin–orbit coupling, which is strong on Os, and can change which is lowest.", "r²SCAN+rVV10 can choose the wrong magnetic order, or give one to a crystal that really has none."], "caution": "Some of these results are doubtful; see the notes after them.", "structure": {"cell": {"a": 6.122, "b": 9.259, "c": 7.519, "beta": 112.85}, "sites": [["K", "1a", 0, 0, 0], ["Tl", "2k", 0, 0.2408, 0.5], ["Os", "1b", 0, 0.5, 0], ["Br", "2m", 0.3213, 0, 0.7258], ["Br", "2n", 0.2356, 0.5, 0.7998], ["Br", "4o", 0.2608, 0.3105, 0.2109]], "relaxed_in": "r²SCAN+rVV10", "starting_structure": "a calculated one from the Alexandria database"}, "values": {"sites": {"K": {"Vzz_1e21_V_per_m2": 1.15, "asymmetry": 0.67, "isotope": "39K", "quadrupole_coupling_size_MHz": 1.67, "highest_NQR_line_MHz": 0.896}, "Tl": {"Vzz_1e21_V_per_m2": 10.4, "asymmetry": 0.83}, "Os": {"Vzz_1e21_V_per_m2": -18.4, "asymmetry": 0.08, "Vzz_axis": "towards a neighbouring Br", "isotope": "189Os", "quadrupole_coupling_size_MHz": 382, "highest_NQR_line_MHz": 191}, "Br1": {"Vzz_1e21_V_per_m2": -9.11, "asymmetry": 0.82, "isotope": "79Br", "quadrupole_coupling_size_MHz": 68.0, "highest_NQR_line_MHz": 37.6}, "Br2": {"Vzz_1e21_V_per_m2": 31.4, "asymmetry": 0.1, "isotope": "79Br", "quadrupole_coupling_size_MHz": 234, "highest_NQR_line_MHz": 117}, "Br3": {"Vzz_1e21_V_per_m2": 35.6, "asymmetry": 0.14, "isotope": "79Br", "quadrupole_coupling_size_MHz": 266, "highest_NQR_line_MHz": 133}}}, "ground_state": {"method": "r²SCAN+rVV10", "program": "dft", "energy_above_hull_meV_per_atom": 76, "magnetic_order": "antiferromagnetic"}, "notes_on_the_results": {"notes": ["By Löwdin's projections in the DFT code, Os's d orbitals hold 6.49 electrons, and dxy + dx²−y² − (dxz + dyz)/2 − dz² is −0.26, with z along the axis of Vzz. These counts move charge from anions to cations, so they compare only between sites with like neighbours, and to about 0.03 electron. A positive imbalance makes Vzz more positive, but uneven p orbitals, which aren't counted, often outweigh it.", "Where the asymmetry is near 1, Vzz's sign and axis say little.", "The remaining notes are on the crystal's structure and ground state.", "The crystal's strongest bonds, judged by their lengths, formed layers before its relaxation, and now form a three-dimensional network."]}, "run_times": {"this_property": ["r²SCAN+rVV10 single point with electric field gradients (24 atoms, 270 k-points, spin-polarised): 2.4 min on 16 vCPUs (Intel Xeon).", "r²SCAN+rVV10 single point with electric field gradients on a coarser k-mesh as a check (24 atoms, 128 k-points, spin-polarised): 2.7 min on 16 vCPUs (Intel Xeon).", "r²SCAN+rVV10 single point (24 atoms, 144 k-points, spin-polarised): 2.5 min on 16 vCPUs (Intel Xeon).", "Together these used 2.0 vCPU-hours."]}}